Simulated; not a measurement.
{"formula": "Rb3PuCl6", "space_group": "P2_1/c", "property": "magnetic ground state among collinear orders", "method": {"name": "r²SCAN+rVV10", "program": "dft", "known_error": "On compounds of Ce, Yb and the actinides in our tests, it told rightly whether a magnet has a net moment or is an antiferromagnet in 29 of 41, and gave moments to 30 of 43 that have no magnetic order."}, "notes": ["The moments are spins alone, and a site's is that within a sphere whose radius is about 0.4 of its atom's shortest bond.", "The values with spin–orbit coupling rest on a further run, with no atom moved and the spins started along c. All the others leave it out. A small change in an actinide's spin doesn't show that the coupling matters little.", "A partly filled 5f shell has several states in r²SCAN, and a calculation can end in one that is up to 0.1 eV per atom above the lowest, with another gap and another ranking of the magnetic orders.", "The moments on plutonium are the spins alone, without the orbital moment, which opposes the spin and is usually as large or larger. The real moments on plutonium, and their order, may be quite different, or they may vanish. With five 5f electrons plutonium's real moment is about 1 μB at most, and with six it is zero, so a larger spin here doesn't mean a larger real moment.", "r²SCAN puts the filled 5f levels of plutonium too high and the empty ones too low, so the real gap may be much wider than r²SCAN's, as it was by 1.5 to 2 eV in our tests of three dioxides.", "With spin–orbit coupling a gap in r²SCAN+rVV10 is usually too narrow, so it needn't be nearer the real one than the gap without."], "caution": "Some of these results are doubtful; see the notes after them.", "values": {"magnetic_order": "ferromagnetic", "kind_of_order_is_decided_in_this_method": false, "net_moment_μB_per_formula_unit": 5.0, "magnetisation_T": 0.17, "site_moments_μB": {"Pu": 4.7}, "with_spin_orbit": {"sizes_of_spin_moments_μB": {"Pu": 4.53}, "net_spin_moment_μB_per_formula_unit": 4.85}, "without_it_on_the_same_k_points": {"sizes_of_spin_moments_μB": {"Pu": 4.7}, "net_spin_moment_μB_per_formula_unit": 5.0}}, "structure": {"cell": {"a": 7.587, "b": 8.286, "c": 12.854, "beta": 122.91}, "sites": [["Rb", "2a", 0, 0, 0], ["Rb", "4e", 0.2101, 0.0802, 0.7429], ["Pu", "2d", 0.5, 0, 0.5], ["Cl", "4e", 0.1568, 0.1713, 0.4487], ["Cl", "4e", 0.2608, 0.7236, 0.4231], ["Cl", "4e", 0.405, 0.0623, 0.2683]], "relaxed_in": "r²SCAN+rVV10", "starting_structure": "a calculated one from the Alexandria database"}, "ground_state": {"method": "r²SCAN+rVV10", "program": "dft", "energy_above_hull_meV_per_atom": 35}, "notes_on_the_results": {"notes": ["By their coarse meshes of k-points, the list's energies can be several meV off.", "The magnetic order is undecided, since the lowest states are too close to rank with confidence. One of them has opposed spins and no net moment, and the values are for another.", "This is the lowest state found from six collinear starts. The list's distances and energies, per Pu, are from rougher runs with fewer k-points, on the structure relaxed from parallel spins. With the two compared states relaxed and with the full k-points, the best other state lies within 0.1 meV per Pu of it. The list leaves out further states, from +10.1 up."]}}